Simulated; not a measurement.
{"formula": "Hf5NbC5", "space_group": "C2/m", "property": "electric field gradients and quadrupole couplings", "method": {"name": "r²SCAN", "program": "dft", "known_error": "In our tests on 74 crystals, 83 quadrupole couplings of various elements lay typically 10% from the measured ones, and within 25% four times in five, though small ones can be far off."}, "notes": ["The gradients are for atoms at rest. Vzz is the tensor's principal value of largest size. A coupling is the size of eQVzz/h, for the isotope's tabulated quadrupole moment Q (Stone, IAEA, INDC(NDS)-0833, 2021). A site's number counts its element's sites in the structure's order.", "Spin–orbit coupling is left out, which can move the gradients at and beside Hf. In our tests it moved some heavy elements' by next to nothing, and Bi's in Bi₂Se₃ by over half."], "caution": "Some of these results are doubtful; see the notes after them.", "structure": {"cell": {"a": 10.275, "b": 4.597, "c": 6.526, "beta": 108.44}, "sites": [["Hf", "2a", 0, 0, 0], ["Hf", "4i", 0.3251, 0, 0.1712], ["Hf", "4i", 0.3302, 0, 0.6552], ["Nb", "2c", 0, 0, 0.5], ["C", "2d", 0, 0.5, 0.5], ["C", "4i", 0.1649, 0, 0.8322], ["C", "4i", 0.1668, 0, 0.3342]], "relaxed_in": "r²SCAN", "starting_structure": "a calculated one from the Alexandria database"}, "values": {"sites": {"Hf1": {"Vzz_1e21_V_per_m2": 45.5, "asymmetry": 0.15, "isotope": "177Hf", "quadrupole_coupling_size_MHz": 3709, "highest_NQR_line_MHz": 793}, "Hf2": {"Vzz_1e21_V_per_m2": 15.6, "asymmetry": 0.1, "isotope": "177Hf", "quadrupole_coupling_size_MHz": 1268, "highest_NQR_line_MHz": 271}, "Hf3": {"Vzz_1e21_V_per_m2": 16.8, "asymmetry": 0.05, "isotope": "177Hf", "quadrupole_coupling_size_MHz": 1366, "highest_NQR_line_MHz": 293}, "Nb": {"Vzz_1e21_V_per_m2": 2.67, "asymmetry": 0.75, "Vzz_axis": "along b (towards a neighbouring C)", "isotope": "93Nb", "quadrupole_coupling_size_MHz": 20.7, "highest_NQR_line_MHz": 3.28}, "C1": {"Vzz_1e21_V_per_m2": 0.43, "asymmetry": 0.89}, "C2": {"Vzz_1e21_V_per_m2": 0.29, "asymmetry": 0.49}, "C3": {"Vzz_1e21_V_per_m2": 0.34, "asymmetry": 0.41}}}, "ground_state": {"method": "r²SCAN", "program": "dft", "energy_above_hull_meV_per_atom": 75, "magnetic_order": "none"}, "notes_on_the_results": {"notes": ["By Löwdin's projections, Nb's d orbitals hold 3.83 electrons, and dxy + dx²−y² − (dxz + dyz)/2 − dz² is +0.08, with z along the axis of Vzz. These counts move charge from anions to cations, so they compare only between sites with like neighbours, and to about 0.03 electron. A positive imbalance makes Vzz more positive, but uneven p orbitals, which aren't counted, often outweigh it.", "At Hf1, Hf2, Hf3, C1, C2 and C3, a coarser mesh of k-points may change the gradient by up to a quarter, or by 0.04 × 10²¹ V/m² where it is small.", "Where the asymmetry is near 1, Vzz's sign and axis say little."]}, "run_times": {"this_property": ["r²SCAN single point with electric field gradients, 2 runs (11 atoms): 15 s (648 k-points) and 27 s (1,470 k-points) on 16 vCPUs (AMD EPYC).", "r²SCAN single point (11 atoms, 648 k-points): 21 s on 16 vCPUs (AMD EPYC).", "Together these used 17 vCPU-minutes."]}}